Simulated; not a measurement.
{"formula": "Ni3Sn4", "space_group": "C2/m", "property": "relaxed structure and ground state", "method": {"name": "PBE", "program": "dft", "in_general": "The crystal is relaxed with density functional theory in a plane-wave PAW code, using PBE, a GGA functional, with spin. DFT starts from a learned potential's guess (PET-MAD or PET-OMat) where that lies near the starting structure, and from the starting structure too where the guess goes far. A few collinear magnetic orders are tried wherever a moment survives, and the relaxation keeps the starting symmetry unless such an order lowers it. All this is at 0 K, for perfectly ordered crystals, without zero-point energy, spin–orbit coupling, a Hubbard U or long-range dispersion forces."}, "values": {"volume_Å3_per_atom": 18.34, "density_g_per_cm3": 8.42, "formation_energy_eV_per_atom": -0.218, "band_gap_eV": 0.0, "magnetic_order": "none"}, "structure": {"cell": {"a": 12.306, "b": 4.099, "c": 5.272, "beta": 105.06}, "sites": [["Ni", "2a", 0, 0, 0], ["Ni", "4i", 0.216, 0, 0.3363], ["Sn", "4i", 0.1716, 0, 0.8121], ["Sn", "4i", 0.4277, 0, 0.6874]], "relaxed_in": "PBE", "starting_structure": "a measured one from the Crystallography Open Database", "before_relaxation": {"space_group": "C2/m", "cell": {"a": 12.214, "b": 4.06, "c": 5.219, "beta": 105}, "sites": [["Ni", "2a", 0, 0, 0], ["Ni", "4i", 0.2147, 0, 0.3369], ["Sn", "4i", 0.1718, 0, 0.8123], ["Sn", "4i", 0.4286, 0, 0.6864]]}}, "measured": ["Measured at an unlisted temperature: a = 12.214 Å, b = 4.060 Å, c = 5.219 Å and β = 105.00° (Jeitschko and Jaberg, Acta Crystallographica B 38, 598, 1982; COD 2106093). The relaxed volume is 2.7% larger. In the measured cell, the relaxed fractional coordinates put every atom within 0.02 Å of its measured place."], "notes_on_the_results": {"notes": ["Relaxed Ni₃Sn₄: space group C2/m, 7 atoms in the primitive cell, 18.34 Å³ per atom, 8.42 g/cm³", "Neighbours: Ni1 has 6 Sn (2 at 2.56 and 4 at 2.64 Å) and 2 Ni at 2.79 Å. Ni2 has 3 Ni (2 at 2.67 and 1 at 2.79 Å) and 7 Sn at 2.67 to 2.78 Å. Sn1 has 5 Ni (1 at 2.56, 1 at 2.67 and 3 at 2.70 Å) and 5 Sn (2 at 3.14, 2 at 3.31 and 1 at 3.38 Å). Sn2 has 5 Ni (2 at 2.64, 2 at 2.69 and 1 at 2.78 Å) and 5 Sn (1 at 2.98, 3 at 3.31 and 1 at 3.38 Å).", "Formation energy: −0.218 eV per atom, from ferromagnetic fcc Ni (space group Fm-3m) and grey Sn (space group Fd-3m).", "Magnetism: no moments. No lower state came from starting with parallel spins.", "Band gap (PBE): none, so it is a metal. The density of states at the Fermi level, averaged over about 0.1 eV, is 0.42 per eV per atom."]}, "run_times": {"this_calculation": ["PBE single point, 5 runs (7 atoms): from 7 s (280 k-points, light settings) to 22 s (768 k-points) on 4 vCPUs (Intel Xeon), summing to 60 s.", "PBE relaxation (7 atoms, 315 k-points, 5 steps): 20 s on 16 vCPUs (Intel Xeon).", "PBE single point with band energies (7 atoms, 384 k-points, bands at 488 k-points): 9 s on 16 vCPUs (AMD EPYC).", "Together these used 12 vCPU-minutes."]}}